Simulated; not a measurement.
{"material": "LaIr₅ on 6H-SiC(0001)", "family": "contacts to silicon carbide", "design": {"semiconductor": "6H-SiC", "face": "(0001)", "contact": "LaIr5"}, "name": "LaIr₅ on 6H-SiC(0001)", "semiconductor": "6H-SiC", "semiconductor_face": "(0001)", "contact": "LaIr5", "contact_structure": "relaxed from COD 1523280", "contact_space_group": "P6/mmm", "spin": "none, so any magnetic order is left out", "terminating_element": null, "segregated_element": null, "method": "Periodic cells of alternating semiconductor and contact, each with two interfaces and its own orientation of the contact, which takes the strain. The learned potential PET-MAD chose each cell's endings and arrangement. Our DFT code then relaxed all but the semiconductor's middle in r²SCAN (PAW, 480 eV). A barrier joins r²SCAN's Fermi level to the bulk's HSE06 band edges through the electrostatic potential in that middle, with spin–orbit coupling in the valence edge. It is the named face's, and the interface energy is the mean of that face's and the opposite one's. The interface energy is against the bulk semiconductor and the strained contact, whose strain energy is the learned potential's, at the chemical potentials given, and against the pure element for any added atoms. A relaxation has settled once its forces are under 0.12 eV/Å and the next step promises under 0.03 eV, or once they are under 0.35 eV/Å and two steps have gained under 0.03 eV.", "check_against_measurements": {"summary": "This method failed its comparison with measurements on such contacts. Against 8 published barriers of cleanly laid or reacted contacts on bare 6H-SiC, it was 0.39 eV off (root mean square), and 0.18 eV too high on average. Seven more, on oxygen-covered 3C-SiC, were 0.71 eV too low. Over all 15, the difference between two contacts was 0.51 eV off, which is worse than the 0.41 eV of predicting none, and had the right sign in only 12 of 23 pairs that differ by 0.2 eV or more. Most compounds, and interface energies, are unchecked. The calculated gaps are 0.11 to 0.14 eV under the measured ones in Hara's thesis (Kyoto University). So these values are this method's, and aren't known to be a real contact's.", "properties": {}}, "notes": ["a negative interface energy may mean that the two crystals gain by reacting, or may come from a free chemical potential's being put in the middle of its range. The barrier is that of the arrangements found, and another search could give a different one", "on this polar face the barrier is rough, as the potential's slope in the semiconductor's middle is followed in a straight line to the face", "every interface is clean and at 0 K; the search lets the outer 3 to 4 Å of each crystal mix, which for a reactive metal can take up most or all of the contact, as that may be only 11 Å thick", "the search is short and can miss the lowest arrangement, and the barriers have no image lowering or band bending", "the k-mesh is shifted to leave out the zone's centre, so states at a band's very edge aren't sampled; a negative barrier means that the Fermi level lies in the band, and its size is rough", "VASP supplied the band edges' small steps from the k-mesh to the true extrema, and the spin–orbit shift", "the search could add or remove outer atoms, so the element that meets the contact needn't be the one that usually ends this face"], "electron_barrier_eV": 1.49, "hole_barrier_eV": 1.42, "hse06_band_gap_eV": 2.91, "interface_energy_J_per_m2": -0.4, "values_are": "means over the cells", "cells_without_a_result": 0, "barrier_standard_error_eV": 0.27, "barrier_standard_error_is": "from the 0.27 eV by which such a contact's cells usually scatter", "chemical_potentials_against_the_elements_eV": {"Si": -0.36, "C": -0.36, "La": -0.94, "Ir": -0.19}, "cells": [{"contact_face": "(0001)", "contact_strains_percent": [-0.4, -0.4], "area_angstrom2": 24.6, "formula": "C24Ir20La4Si28", "electron_barrier_eV": 1.49, "hole_barrier_eV": 1.42, "interface_energy_J_per_m2": -0.4, "rough_electron_barrier_at_the_opposite_face_eV": 0.84, "k_mesh": [6, 6, 1], "largest_force_eV_per_angstrom": 0.109, "relaxation_settled": true, "thickest_mixed_layer_angstrom": 0.0, "contact_atoms": 24, "contact_atoms_over_3.6_angstrom_from_the_semiconductors": 17, "structure_from_the_learned_potential": {"lattice_angstrom": [[0.0, 5.329, 0.0], [-4.615, -2.664, 0.0], [-1.545, -0.892, 39.548]], "species": ["Ir", "Ir", "Ir", "La", "Ir", "Ir", "Si", "Si", "Si", "C", "C", "C", "Si", "Si", "Si", "C", "C", "C", "Si", "Si", "Si", "C", "C", "C", "Si", "Si", "Si", "C", "C", "C", "Si", "Si", "Si", "C", "C", "C", "Si", "Si", "Si", "C", "C", "C", "Si", "Si", "Si", "C", "C", "C", "Si", "Si", "Si", "C", "C", "C", "Si", "Si", "Si", "Si", "Ir", "Ir", "Ir", "Ir", "Ir", "La", "Ir", "Ir", "Ir", "Ir", "Ir", "La", "Ir", "Ir", "Ir", "Ir", "Ir", "La"], "cartesian_positions_angstrom": [[-3.865, -0.456, -13.72], [-3.827, 2.207, -13.729], [-1.539, 3.566, -13.71], [-1.538, 0.885, -12.256], [-4.615, 0.882, -11.202], [-3.07, -1.775, -11.203], [-3.014, 1.739, -9.741], [-0.067, 1.732, -9.738], [-1.534, -0.816, -9.736], [-3.077, 1.774, -7.868], [-1.539, -0.889, -7.865], [-4.616, -0.89, -7.865], [-3.078, -0.002, -7.237], [-1.54, 2.663, -7.237], [-4.615, 2.663, -7.236], [-3.078, -0.0, -5.348], [-0.001, -0.0, -5.348], [-1.54, 2.665, -5.348], [-0.001, 1.776, -4.715], [-1.539, 4.441, -4.715], [-3.077, 1.776, -4.715], [0.0, 1.776, -2.831], [-1.538, 4.441, -2.831], [-3.077, 1.776, -2.831], [-1.538, 0.888, -2.204], [-3.077, -1.776, -2.204], [0.0, 3.553, -2.204], [-1.538, 0.888, -0.317], [-3.077, -1.776, -0.317], [0.0, 3.553, -0.317], [-3.077, 0.0, 0.314], [0.0, 0.0, 0.314], [-1.538, 2.664, 0.314], [-3.077, 0.0, 2.206], [0.0, 0.0, 2.206], [-1.538, 2.664, 2.206], [-1.538, 0.888, 2.831], [-3.077, -1.776, 2.831], [0.0, 3.553, 2.831], [-1.536, 0.89, 4.717], [-3.077, -1.779, 4.718], [-0.002, 3.554, 4.717], [0.005, 1.78, 5.349], [-1.544, 4.444, 5.348], [-3.077, 1.77, 5.349], [-4.606, -0.88, 7.235], [-3.077, 1.768, 7.235], [-1.548, -0.88, 7.236], [-4.615, 2.667, 7.847], [-1.538, 2.667, 7.847], [-3.078, 0.003, 7.909], [-4.616, 2.667, 9.711], [-1.539, 2.668, 9.712], [-3.078, 0.002, 9.87], [-3.077, 1.859, 10.421], [-0.07, 1.739, 10.42], [-1.469, 4.404, 10.421], [-3.079, -0.001, 12.446], [-3.082, 2.27, 12.809], [-1.112, 4.19, 12.811], [-0.432, 1.528, 12.811], [-1.546, 2.654, 14.954], [-0.008, 5.324, 14.954], [-3.088, -0.009, 15.408], [-0.806, 4.009, 17.196], [-0.751, 1.346, 17.201], [-3.086, 2.62, 17.203], [-0.01, 5.314, 19.35], [-1.546, 2.661, 19.351], [-3.086, -0.011, 19.408], [-0.773, 3.99, 21.533], [-0.784, 1.326, 21.522], [-3.085, 2.657, 21.524], [0.003, 5.327, 23.724], [-1.554, 2.649, 23.725], [-3.084, -0.01, 23.531]]}, "structure_relaxed_in_r2scan": {"lattice_angstrom": [[0.0, 5.329, 0.0], [-4.615, -2.664, 0.0], [-1.589, -0.926, 39.439]], "species": ["Ir", "Ir", "Ir", "La", "Ir", "Ir", "Si", "Si", "Si", "C", "C", "C", "Si", "Si", "Si", "C", "C", "C", "Si", "Si", "Si", "C", "C", "C", "Si", "Si", "Si", "C", "C", "C", "Si", "Si", "Si", "C", "C", "C", "Si", "Si", "Si", "C", "C", "C", "Si", "Si", "Si", "C", "C", "C", "Si", "Si", "Si", "C", "C", "C", "Si", "Si", "Si", "Si", "Ir", "Ir", "Ir", "Ir", "Ir", "La", "Ir", "Ir", "Ir", "Ir", "Ir", "La", "Ir", "Ir", "Ir", "Ir", "Ir", "La"], "cartesian_positions_angstrom": [[-3.854, -0.458, -13.61], [-3.86, 2.206, -13.756], [-1.549, 3.536, -13.805], [-1.543, 0.876, -12.263], [-4.623, 0.882, -11.185], [-3.06, -1.785, -11.184], [-3.017, 1.73, -9.746], [-0.061, 1.728, -9.75], [-1.537, -0.804, -9.741], [-3.074, 1.771, -7.867], [-1.542, -0.879, -7.863], [-4.623, -0.893, -7.869], [-3.084, -0.002, -7.234], [-1.541, 2.668, -7.238], [-4.613, 2.662, -7.235], [-3.076, -0.003, -5.344], [-0.0, 0.002, -5.344], [-1.54, 2.663, -5.346], [-0.001, 1.778, -4.716], [-1.537, 4.438, -4.717], [-3.079, 1.775, -4.717], [0.0, 1.776, -2.831], [-1.538, 4.441, -2.831], [-3.077, 1.776, -2.831], [-1.538, 0.888, -2.204], [-3.077, -1.776, -2.204], [0.0, 3.553, -2.204], [-1.538, 0.888, -0.317], [-3.077, -1.776, -0.317], [0.0, 3.553, -0.317], [-3.077, 0.0, 0.314], [0.0, 0.0, 0.314], [-1.538, 2.664, 0.314], [-3.077, 0.0, 2.206], [0.0, 0.0, 2.206], [-1.538, 2.664, 2.206], [-1.538, 0.888, 2.831], [-3.077, -1.776, 2.831], [0.0, 3.553, 2.831], [-1.534, 0.889, 4.715], [-3.075, -1.777, 4.716], [0.004, 3.553, 4.716], [0.007, 1.78, 5.351], [-1.538, 4.443, 5.346], [-3.072, 1.773, 5.348], [-4.601, -0.88, 7.239], [-3.071, 1.769, 7.232], [-1.539, -0.882, 7.23], [-4.607, 2.664, 7.848], [-1.537, 2.668, 7.849], [-3.065, 0.005, 7.899], [-4.608, 2.656, 9.715], [-1.539, 2.664, 9.716], [-3.067, 0.009, 9.854], [-3.072, 1.852, 10.447], [-0.05, 1.743, 10.39], [-1.472, 4.404, 10.425], [-3.094, -0.031, 12.453], [-3.103, 2.232, 12.864], [-1.139, 4.147, 12.814], [-0.436, 1.491, 12.727], [-1.399, 2.474, 14.955], [-0.235, 5.427, 14.951], [-3.128, -0.08, 15.42], [-0.852, 3.937, 17.14], [-0.832, 1.26, 17.322], [-3.147, 2.558, 16.981], [0.165, 5.164, 19.294], [-1.824, 2.718, 19.288], [-3.137, -0.058, 19.339], [-0.831, 3.95, 21.45], [-0.82, 1.287, 21.262], [-3.131, 2.608, 21.596], [-0.201, 5.447, 23.605], [-1.447, 2.445, 23.606], [-3.135, -0.05, 23.396]]}}], "notes_on_the_results": {"notes": ["the chemical potentials given are in the middle of the range that the two crystals allow; the search could add or remove atoms at those, as if from a reservoir, and the interface energy includes what that gained; had the two crystals been their only source, with pure elements left over, the same cells would give about 0.1 J/m², or less if those elements reacted in turn"]}, "run_times": ["structure search with the learned potential PET-MAD (76 atoms): 313 s on 16 vCPUs (Intel Xeon).", "r²SCAN relaxation in our DFT code (76 atoms): 337 s on 16 vCPUs (Intel Xeon).", "r²SCAN single point in our DFT code (76 atoms): 178 s on 16 vCPUs (AMD EPYC)."]}